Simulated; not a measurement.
{"formula": "AuSn4", "space_group": "Ccce", "property": "dilute substitutional solute", "of": {"solute": "V"}, "method": {"name": "r²SCAN supercell, relaxed in a fixed cell and corrected for its strain", "program": "dft", "known_error": "In pure non-magnetic metals, plain r²SCAN missed 22 measured heats of solution by 0.13 eV on average and up to 0.5, 32 changes of volume by 0.6 Å³ and up to 3.8, with transition metals' the worst, and 18 bindings with a vacancy by 0.07 eV and up to 0.2, and all three heats at saturation were 0.3 to 0.7 eV too high; no compound was checked."}, "notes": ["One atom of V took the place of one of Au or Sn in a supercell of 60 atoms that repeats every 11.9 Å, and the atoms were relaxed in the fixed cell. Each of two unlike sites was calculated.", "The values leave out spin–orbit coupling.", "The remaining notes are on the crystal's structure and ground state.", "r²SCAN puts grey tin, the reference for Sn, about 0.1 eV per atom too far below white tin, the metal (against the real difference in Mehl et al., arXiv:2010.07168). So a metal's formation energy can be about 0.1 eV too high for each Sn atom, as our fit to measured intermetallics also finds, with a wide scatter. That changes its energy above the hull only where elemental Sn is a competing phase."], "values": {"replaces": "Au", "heat_of_solution_from_its_element_eV": 0.27, "chemical_potential_of_the_replaced_atom_for_that_heat_from_its_element_eV": -0.29, "heat_of_solution_at_saturation_eV": 0.52, "change_of_volume_Å3_per_solute_atom": -6.2, "solute_moment_μB": 2.2}, "structure": {"origin_choice": 2, "cell": {"a": 6.577, "b": 11.854, "c": 6.538}, "sites": [["Au", "4a", 0, 0.25, 0.25], ["Sn", "16i", 0.1647, 0.1194, 0.5852]], "relaxed_in": "r²SCAN", "starting_structure": "a calculated one from the Materials Project"}, "ground_state": {"method": "r²SCAN", "program": "dft", "energy_above_hull_meV_per_atom": 85, "magnetic_order": "none"}, "notes_on_the_results": {"notes": ["Its heat of solution on Au is 0.27 eV, counted from bcc V (space group Im-3m). By these energies the host lies above a mixture of other phases, and so can't grow in equilibrium. The conditions that those would set stand in for its growth, with a chemical potential, counted from the element at 0 K, of −0.29 eV for Au. The heat would be 0.51 eV on Sn. At saturation the heat on Au is 0.52 eV, with chemical potentials, counted from the elements at 0 K, of −0.26 eV for V and −0.29 eV for Au, in equilibrium with elemental Sn, solid Au₂Sn₃ from our own calculations and solid V₂Sn from OQMD. That heat depends on how stable solid Au₂Sn₃ and solid V₂Sn really are, for which only a predicted structure was used. The higher the heat at saturation, the less dissolves. The host lies 85 meV per atom above its competing phases of other formulas, and is taken as level with them for the chemical potentials, which is a convention: setting them by the host and some of those phases could move a heat by many times that much.", "With the V on Au, relaxing moves the nearest atoms: 8 Sn by 0.07 Å inwards. The V stays on the site, and as nearest neighbours has 8 Sn at 2.83 Å. By the cell's stress and the host's bulk modulus, each atom of V would shrink the crystal by 6.2 Å³, or 24% of a mean atom's volume. The V has a moment of 2.24 μB. A real solute's may fluctuate or be screened, which this calculation can't show, and its size and heat depend on it. The cell has a net moment of 2.72 μB, along the solute's.", "On Sn the V would change the volume by −11.3 Å³, has a moment of 2.72 μB, and has 2 Au at 2.87 Å and 7 Sn at 2.93 to 3.41 Å.", "No site between the atoms was calculated. Each cell was relaxed again after the V had been pushed 0.3 Å off its place, so that no symmetry could hold it. That gained no more than 0.02 eV. A lower form may still have been missed. Zero-point motion and the entropy of vibrations are left out."]}, "run_times": {"this_property": ["Choice of a supercell: 2 s on 16 vCPUs (AMD EPYC).", "r²SCAN single point, 5 runs: from 15 s (10 atoms, 750 k-points) to 3.4 min (60 atoms, 16 k-points, spin-polarised) on 16 vCPUs (AMD EPYC), summing to 6.2 min.", "r²SCAN single point, 2 runs (60 atoms, 5×5×5 k-mesh, spin-polarised): 5.3 to 6.9 min each on 32 vCPUs (AMD EPYC).", "r²SCAN relaxation in a fixed cell, 8 runs (60 atoms, 16 k-points): from 77 s (4 steps) to 7.1 min (spin-polarised, 6 steps) on 16 vCPUs (AMD EPYC), summing to 30 min.", "Together these used 16 vCPU-hours.", "Its runs, timed or not, include those on the perfect crystal, but not any shared ones behind its elements' energies and its competing phases."]}}